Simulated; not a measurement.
{"step": "MoF5* → MoF4* + F*", "covered_by": "H*, 12 in the cell, or 10.7 a nm²", "face": "Mo(110)", "about": "Part of a network of reactions for the thermal atomic layer deposition of Mo on itself. The slab was cut from the crystal at rev-vdW-DF2's lattice (a = 3.149 Å), and is 6.7 Å thick, with its lowest 50% of atoms held. In rev-vdW-DF2's tests of this slab with Cl, CO and an adatom, a finer k-mesh than the energies' moved an energy of adsorption by up to 0.03 eV (1.5%), a wider cell (where the site was the same) by 0.02 eV (0.8%), and more held layers by 0.02 eV (0.9%), where the percentages are of those energies' mean size. ", "method": "Plane-wave PAW DFT in our DFT code. rev-vdW-DF2 made the structures and vibrations, from starts that learned potentials proposed, and r²SCAN+rVV10, optB88-vdW and RPBE are single points on those structures. optB88-vdW is close kin to rev-vdW-DF2, so their agreement shows little. RPBE has no dispersion, so it binds large fragments too weakly, to the slab and to each other. A star marks what is adsorbed. Energies are electronic, with no zero-point energy unless they say so. PET-MAD ran with D3 dispersion. The slab is Mo64, with its lowest 32 atoms held, in a cell of 1.12 nm² by 25 Å, with a dipole correction. Its k-mesh is 2×2 shifted for structures and 3×3 for energies, which are extrapolated from a Gaussian smearing of 0.2 eV. Each energy had a search for lower electronic states. rev-vdW-DF2's also tested for a magnet, and the other methods have spin only where it found one. In a bond or a structure the slab's atoms are marked (s) and the layer's (l), and z is from the slab's highest atom under the layer alone. Atoms count as bonded within 1.22 times the sum of their covalent radii plus 0.1 Å, and hollows of different stacking aren't told apart. Wavenumbers are with the slab held still, so by the reduced mass the stretch of a bond to one of its atoms is too low, by up to about half where that atom is much the lighter. The layer is held still too, so the stretch of a heavy atom's bond to one of its light atoms can be several times too low. The layer's copies are spectators, and whatever the equation names is added to them. Every structure has that same count, which stay whole on the slab but are arranged anew, and its energy is taken against the layer alone, as its own search arranged it, which needn't be the lowest way. What is added can squeeze the spectators into the rest of a small cell, which can cost more than on a wide face at this coverage. Only a metal atom that is added, bare or in a complex, may bond to spectators, and not if one of its ligands is their like. Any other bond to one counts as another species, and so as another step. Whether such a layer would form, or last at a process's temperature, isn't tested here. Each reactant and product is at its lowest found, in a cell of its own with the whole layer. But MoF5* was sought by landing the free molecule, so a lower form may lie behind a barrier. A path may pass through such a form, and the values still count from the given one.", "the_layer_alone_in_rev-vdW-DF2": {"copies_by_their_bonds": {"H to 3 Mo": 12}}, "search": "The learned potential PET-MAD began 18 scans and 40 guesses with the bonds half made, tried tops in 64 further arrangements of the spectators, and refined the lowest. DFT tried 3 of its lowest paths, and a lower one may exist. Moves between sites, of the spectators too, are taken to be faster than the step.", "known_errors": ["Against 15 barriers of small molecules on Ru, Rh, Ir and NiAl, derived from measurements (three are those of functionals that match molecular beams, one of them RPBE), the mean absolute error was 0.41 eV (46% of the mean size) in rev-vdW-DF2, 0.50 (55%) in r²SCAN+rVV10, 0.35 (39%) in optB88-vdW and 0.16 (18%) in RPBE. On average rev-vdW-DF2 put the 7 from the gas 0.56 eV (77%) too low, the 5 splittings on the surface 0.29 eV (31%) too low and the 3 recombinations 0.28 eV (22%) too high. In rev-vdW-DF2, 29 differences between them of over 0.2 eV (0.87 on average) were 58% off, and 86% had the right sign. So rev-vdW-DF2 missed our pass mark (0.2 eV and 25%, with differences under 50% off and 85% right in sign). RPBE met it. Trends between faces are barely tested. No measured case had a halogen, a precursor or a large ligand, or was on Mo or a silicide.", "In all 26 whole reactions that were checked against tabulated enthalpies (of metal halides, carbonyls and RuO₄), all four methods put the way from the gaseous precursor to the film too far uphill, by a mean 1.6 to 1.9 eV a molecule (47% to 57% of the mean size). Their spread doesn't show this error, and how it's shared among the steps is unknown.", "That check is of clean faces. Among spectators only two values were checked, water's binding among O on Ru and CO's barrier to burning among O on Rh (with 0.44 of a layer, against the measured 0.5), and the mean absolute error was 0.18 eV (20% of the mean size) in rev-vdW-DF2, 0.33 (37%) in r²SCAN+rVV10, 0.18 (21%) in optB88-vdW and 0.27 (30%) in RPBE. These are too few for a pass.", "A lower arrangement may exist. A fragment that is no step's reactant has seldom had such a start.", "Of 161 random states and tops on covered faces, a search twice as long from another seed found one lower by over 0.1 eV for 29 (18%), by 1.12 eV at most, and only a higher one for 25. It found one for 1 of the 2 that had none.", "In 14 random cases with no spin in the narrower cells, VASP's r²SCAN+rVV10 gave the saddles' heights over their two ends within 0.008 eV of this program's on average (1.0% of their mean size), and 0.04 eV at worst."], "outcome": "The top is a saddle that was converged on DFT's forces, with a negative curvature along its mode. DFT relaxations from its two sides gave the structures before and after it. Those could stop at 0.05 eV/Å, so either may be a shelf and no true minimum.", "top_above_the_reactants_eV": {"covered": {"rev-vdW-DF2": 0.19, "r²SCAN+rVV10": 0.15, "optB88-vdW": 0.21, "RPBE": 0.08, "range": "0.13 eV, 83% of their mean size (0.06 eV without RPBE)"}, "clean": {"rev-vdW-DF2": 0.09, "r²SCAN+rVV10": 0.08, "optB88-vdW": 0.09, "RPBE": 0.13}}, "top_above_the_free_molecule_eV": {"covered": {"rev-vdW-DF2": -2.99, "r²SCAN+rVV10": -3.48, "optB88-vdW": -3.03, "RPBE": -1.39, "range": "2.09 eV, 77% of their mean size (0.49 eV without RPBE)", "signs": "agree"}, "clean": {"rev-vdW-DF2": -3.91, "r²SCAN+rVV10": -4.44, "optB88-vdW": -3.99, "RPBE": -2.49}}, "rise_of_the_top_from_the_clean_face_eV": {"rev-vdW-DF2": 0.92, "r²SCAN+rVV10": 0.96, "optB88-vdW": 0.97, "RPBE": 1.1, "range": "0.18 eV, 18% of their mean size (0.05 eV without RPBE)", "signs": "agree"}, "entrance": "PET-MAD pressed the molecule through the layer onto the slab and lifted it off in several ways, and DFT relaxed only the highest point of the lowest one or two, with the height of its centre held and springs that keep its bonds from stretching far, which can raise it. A point whose layer then moved by over 0.8 Å is passed over, so the easiest way in may be lower. It lay 2.1 Å from the slab, and at -0.85 eV against the free molecule in rev-vdW-DF2. So no clear barrier over the gas was seen, but the potential may hide one further in. In rev-vdW-DF2 it takes 0.6 eV/Å to hold it there, so it's on a steep slope, and the top lies elsewhere.", "rates": {"about": "By transition-state theory, at kT/h over the highest in free energy of the top and the two sides, with no tunnelling, diffusion or count of equivalent paths. Where two fragments meet, a constant is per site, and is to be multiplied by both coverages. The adsorbate's atoms vibrate harmonically on a rigid slab, with imaginary modes and those under 50 cm⁻¹ raised to that, which understates the entropy of what is loosely bound. They leave out the layer's own vibrations and the entropy of its arrangements. The products apart have no energy here, so no rise to them is counted.", "°C": [200, 300, 400], "forward": {"rev-vdW-DF2_zero_point_change_to_the_top_eV": -0.01, "rev-vdW-DF2_prefactor_over_the_top_at_300_°C_per_s": "3.4e+12", "log10_rate_constant_per_s": {"rev-vdW-DF2": [10.7, 11.0, 11.3], "r²SCAN+rVV10": [11.1, 11.4, 11.5], "optB88-vdW": [10.5, 10.8, 11.1], "RPBE": [11.8, 12.0, 12.1], "range": [1.3, 1.2, 1.0], "range_without_RPBE": [0.6, 0.6, 0.4]}}, "from_the_gas": {"about": "Of an ideal gas that is trapped at every collision, and then either leaves or takes this step, on 15 sites a nm². It assumes a free way to where the path begins, which may be a ready hole in the layer, so the real chance may be orders of magnitude lower.", "collisions_per_site_and_s_at_10_Pa": [5800.0, 5300.0, 4900.0], "log10_chance_per_collision_if_the_way_in_is_free": {"rev-vdW-DF2": [0.0, 0.0, 0.0], "r²SCAN+rVV10": [0.0, 0.0, 0.0], "optB88-vdW": [0.0, 0.0, 0.0], "RPBE": [0.0, 0.0, 0.0], "range": [0.0, 0.0, 0.0], "range_without_RPBE": [0.0, 0.0, 0.0]}}}, "in_rev-vdW-DF2": {"apart": {"MoF5*": "Mo to 4 Mo; F to 1 Mo (×3); F to 2 Mo"}, "along_the_path": {"before": {"eV_against_the_top_on_the_structures_mesh": -0.07, "parting_Mo1–F3_Å": 2.02, "bonded": "Mo to 4 Mo; F to 1 Mo (×4)"}, "top": {"eV_against_the_top_on_the_structures_mesh": 0.0, "parting_Mo1–F3_Å": 2.14, "bonded": "Mo to 4 Mo; F to 1 Mo (×4)"}, "after": {"eV_against_the_top_on_the_structures_mesh": -0.56, "parting_Mo1–F3_Å": 3.64, "bonded": "Mo to 4 Mo; F to 1 Mo (×3); F to 2 Mo"}}, "at_the_top": {"bonds_to_the_slab_Å": {"Mo1–Mo(s)": [2.55, 2.75, 2.95, 2.97], "F2–Mo(s)": [2.16], "F3–Mo(s)": [2.17], "F5–Mo(s)": [2.2], "F6–Mo(s)": [2.2]}, "own_bonds_Å": {"Mo1–F2": 2.02, "Mo1–F3": 2.14, "Mo1–F4": 1.91, "Mo1–F5": 1.99, "Mo1–F6": 2.0}, "bader_charge_e": -1.46, "bader_charges_e": {"Mo1": 1.78, "F2": -0.66, "F3": -0.69, "F4": -0.59, "F5": -0.65, "F6": -0.65}, "work_function_eV": {"the_layer_alone": 4.84, "with_it": 5.92}, "moment_of_the_cell_μB": 0.46, "wavenumbers_cm-1": "29i 82 115 125 154 164 176 201 214 260 283 305 330 396 451 485 499 603", "to_the_nearest_spectators_Å": ["F5–H(l) 2.25", "F6–H(l) 2.27", "F2–H(l) 2.32"], "structure_Å": "Mo1 0.00 0.00 2.07; F2 1.69 -1.09 2.21; F3 -1.67 -1.33 1.91; F4 -0.20 -0.34 3.94; F5 1.32 1.48 2.24; F6 -1.50 1.31 2.24; Mo(s) 1.90 -1.08 0.06; Mo(s) 1.12 1.49 0.05; Mo(s) -0.77 -1.18 -0.05; Mo(s) -1.58 1.47 0.05; H(l) 1.50 3.45 1.15; H(l) -3.28 0.49 1.11; H(l) 3.36 -2.07 0.92"}}, "doubts": ["Some of these results are doubtful; see the notes after them."], "notes_on_the_results": {"doubts": ["In rev-vdW-DF2 2 of 5 starts of MoF5* didn't stay as they were. The lowest of those became MoF4* + F*, 0.18 eV below the given state, which may be short-lived.", "In rev-vdW-DF2 4 of 5 starts of MoF5* on the clean face didn't stay as they were. The lowest of those became MoF4* + F*, 0.76 eV below the given state, which may be short-lived.", "On PET-MAD 55 of 64 starts of MoF5* on the clean face broke up, so it may split as it lands. Its state is only the lowest that stayed whole."]}, "run_times": ["a search for a fragment's layers with the learned potential PET-MAD (90 atoms): 822 s on 16 vCPUs (AMD EPYC).", "anneals by molecular dynamics, and relaxations with a learned potential, and not DFT (76 atoms): 95 s on one shared H100.", "relaxations with a learned potential, and not DFT (76 atoms): 1 s on one shared H100.", "rev-vdW-DF2 relaxation of a slab in our DFT code, 4 runs (76 atoms): 32 to 35 s each on 16 vCPUs (AMD EPYC).", "rev-vdW-DF2 single point on a slab in our DFT code, with a search for lower electronic states, 4 runs (76 to 82 atoms): 19 to 749 s each on 16 vCPUs (AMD EPYC).", "a search for a fragment's poses with the learned potential PET-MAD (70 atoms): 391 s on 16 vCPUs (AMD EPYC).", "a search for a step's saddles with the learned potential PET-MAD, 2 runs (70 to 82 atoms): 456 to 867 s each on 16 vCPUs (AMD EPYC).", "a search for a fragment's poses among spectators with the learned potential PET-MAD (82 atoms): 624 s on 16 vCPUs (AMD EPYC).", "rev-vdW-DF2 search for a saddle and its ends in our DFT code, with the learned potential PET-MAD choosing the steps (82 atoms): 1,893 s on 16 vCPUs (Intel Xeon).", "r²SCAN+rVV10 single point on a slab in our DFT code, with a search for lower electronic states, 2 runs (76 to 82 atoms): 164 to 620 s each on 16 vCPUs (AMD EPYC).", "optB88-vdW single point on a slab in our DFT code, with a search for lower electronic states, 2 runs (76 to 82 atoms): 36 to 289 s each on 16 vCPUs (AMD EPYC).", "RPBE single point on a slab in our DFT code, with a search for lower electronic states, 2 runs (76 to 82 atoms): 33 to 521 s each on 16 vCPUs (AMD EPYC, Intel Xeon).", "rev-vdW-DF2 force constants of an adsorbate by finite differences in our DFT code (82 atoms): 931 s on 16 vCPUs (Intel Xeon)."]}